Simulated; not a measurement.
{"formula": "NaLi2CuBr4", "space_group": "I-42m", "property": "self-trapping of a carrier as a small polaron", "of": {"carrier": "electron"}, "method": {"name": "r²SCAN+rVV10 supercell at one k-point, searched from several distortions in PBEsol, with the carrier's self-interaction avoided by taking its energy from an orbital of the distorted, neutral cell and its forces from a run with a twentieth of it, and corrected for the cell's size", "program": "VASP 6.6.1, with our DFT code for the permittivities, and pydefect 0.10.1 for the correction", "known_error": "In 34 cases in oxides and halides, of which only three were free holes, it agreed with measurement on whether a carrier traps itself."}, "notes": ["The remaining notes are on the crystal's structure and ground state.", "r²SCAN binds monovalent Cu in halides too weakly against divalent Cu and the metal, by 0.3 to 0.5 eV for each Cu atom in our tests against measurement. So it makes the real CuCl, CuBr and CuI unstable, and halides with less Cu too stable.", "r²SCAN+rVV10 puts Cu's and Ag's filled d levels too high, so such a compound's gap is typically 1 to 2 eV too narrow, and can close."], "values": {"trapping_energy_eV": null}, "structure": {"cell": {"a": 6.039, "c": 11.353}, "sites": [["Na", "2a", 0, 0, 0], ["Li", "4d", 0, 0.5, 0.25], ["Cu", "2b", 0, 0, 0.5], ["Br", "8i", 0.2263, 0.2263, 0.3675]], "relaxed_in": "r²SCAN+rVV10", "starting_structure": "a calculated one from the Alexandria database"}, "ground_state": {"method": "r²SCAN+rVV10", "program": "our DFT code", "energy_above_hull_meV_per_atom": 66, "magnetic_order": "none"}, "notes_on_the_results": {"notes": ["The supercell has 48 atoms, and its images lie 11.1 Å apart. In that cell, at one mean-value k-point, away from Γ, VASP relaxed one starting distortion with PBEsol, in which it never gave a state that counts as trapped, and then that one with r²SCAN+rVV10. In r²SCAN+rVV10, at that k-point, the undistorted cell's lowest empty orbital is 56% on Br, 24% on Cu, 11% on Li and 9% on Na, counting only what lies within spheres about the atoms, which would miss much of it if it is s-like. The electron's level is the energy of the lowest empty orbital of the distorted, neutral cell.", "Self-trapping energy: not settled, since from one starting structure the whole supercell rearranged, with its far atoms moving by 0.26 Å on average, so the crystal may be unstable, or too soft for a cell of this size.", "In the lowest state whose relaxation finished in r²SCAN+rVV10, in which the whole supercell has rearranged, the electron gains 0.04 eV over a free one at the conduction-band bottom, and its level lies 2.10 eV below that edge. These numbers, and the structure below, are only for information and may be wrong.", "51% of its orbital is on one Cu, with 28% in all on three Br nearby. The Cu's 4 bonds to Br, of 2.45 Å, lengthen by between 0.02 and 1.13 Å. The Cu moves 1.31 Å relative to those neighbours.", "These energies already include pydefect's correction for the cell's small size, mostly for the ions' polarisation beyond it. It lowers the electron's energy by 0.28 eV and deepens its level by 0.49 eV, but those parts depend on the supercell. The correction uses a high-frequency permittivity of 2.9 to 3.0 by axis, and a static permittivity of 4.7. The distortion reaches right across the cell, whose far atoms move by 0.26 Å, so a larger cell might change the energy by more than usual."]}, "run_times": {"this_property": ["Our DFT code, r²SCAN single point, 2 runs (8 atoms): 10 s (75 k-points) and 13 s (200 k-points) on 4 vCPUs (Intel Xeon).", "Our DFT code, r²SCAN single point with band energies, 2 runs (8 atoms, 75 k-points): 11 s (bands at 3 k-points) and 16 s (bands at 49 k-points) on 4 vCPUs (Intel Xeon).", "Our DFT code, r²SCAN DFPT Γ-point phonons, permittivity and Born charges with their ground state (8 atoms, 75 k-points, further k-points of its own for the field's response): 25 s on 16 vCPUs (Intel Xeon).", "pydefect, finite-size charge corrections: 3 s on 4 vCPUs (Intel Xeon)."]}}